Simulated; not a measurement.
{"formula": "MgZnSnSe4", "space_group": "I-4", "property": "band gap under pressure", "method": {"name": "r²SCAN+rVV10, from cells of slightly less and more volume with the shape and atoms relaxed, at 0 K", "program": "dft", "known_error": "In our tests of r²SCAN on nine mostly stiff crystals without moments, the gap's dE/d ln V was on average 1.0 eV from the measured one and its dE/dP 7 meV per GPa, though a soft crystal's error per GPa can be many times that."}, "notes": ["The slopes leave out spin–orbit coupling, which can change them.", "The remaining notes are on the crystal's structure and ground state.", "The gap in r²SCAN+rVV10 is typically 20 to 30% too narrow, by our tests.", "With spin–orbit coupling a gap in r²SCAN+rVV10 is usually too narrow, so it needn't be nearer the real one than the gap without."], "values": {"gap_slope_with_pressure_meV_per_GPa": 39.8, "gap_slope_with_log_volume_eV": -1.48, "least_direct_gap_slope_with_log_volume_eV": -1.48, "hydrostatic_bulk_modulus_GPa": 37.2}, "structure": {"cell": {"a": 5.737, "c": 11.21}, "sites": [["Mg", "2a", 0, 0, 0], ["Zn", "2c", 0, 0.5, 0.25], ["Sn", "2b", 0, 0, 0.5], ["Se", "8g", 0.2352, 0.259, 0.6395]], "relaxed_in": "r²SCAN+rVV10", "starting_structure": "a calculated one from the Alexandria database"}, "ground_state": {"method": "r²SCAN+rVV10", "program": "dft", "energy_above_hull_meV_per_atom": 43, "band_gap_eV": 1.7, "band_gap_with_spin_orbit_eV": 1.58, "magnetic_order": "none"}, "notes_on_the_results": {"notes": ["With 2% less and more volume (steps of 0.02 in ln V), and the shape and atoms relaxed, the pressure changes by +0.78 and −0.71 GPa, which is a bulk modulus of 37.2 GPa. Each 1% of volume changes a by 0.35% and c by 0.30%.", "The r²SCAN+rVV10 gap changes by +29 meV when squeezed and by −30 meV when stretched, so dE/d ln V is −1.48 eV and dE/dP is 39.8 meV per GPa.", "The gap stays direct, so the least direct gap has nearly the same slope."]}, "run_times": {"this_property": ["r²SCAN+rVV10 relaxation in a fixed cell, 5 runs (7 atoms, 200 k-points): from 6 s (1 step) to 13 s (4 steps) on 16 vCPUs (AMD EPYC), summing to 46 s.", "r²SCAN+rVV10 single point with band energies, 3 runs (7 atoms, 4×4×4 k-mesh, bands at 44 k-points): 11 to 12 s each on 4 vCPUs (AMD EPYC), summing to 34 s.", "Together these used 15 vCPU-minutes."]}}